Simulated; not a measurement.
{"formula": "TiSnSe3", "space_group": "P2_1/m", "property": "plasma frequency and Fermi velocity", "method": {"name": "r²SCAN+rVV10", "program": "The DFT code and BoltzTraP2 26.3.1", "known_error": "In our tests on 28 metals, its plasma frequencies missed the measured ones by 13% in the median and were mostly too high, most of all in the magnets Fe and FeSn, at 1.7 and 2.6 times the measured."}, "notes": ["BoltzTraP2 interpolated the bands from 630 irreducible k-points. The sums over the Fermi surface are at 300 K, without spin–orbit coupling. The plasma frequency is Drude's, unscreened. All electrons are taken to have one mean free path λ, which isn't calculated. Correlations that make electrons heavier are left out."], "caution": "Some of these results are doubtful; see the notes after them.", "values": {"plasma_frequency_eV": 1.16, "rms_fermi_velocity_1e5_m_per_s": 2.22, "resistivity_times_mean_free_path_1e-16_ohm_m2": 94.7, "lowest_plasma_frequency_eV": 0.66, "highest_plasma_frequency_eV": 1.39, "resistivity_times_mean_free_path_along_best_axis_1e-16_ohm_m2": 60.0, "resistivity_times_mean_free_path_along_worst_axis_1e-16_ohm_m2": 251}, "structure": {"cell": {"a": 7.116, "b": 3.721, "c": 9.228, "beta": 91.84}, "sites": [["Ti", "2e", 0.0683, 0.25, 0.1747], ["Sn", "2e", 0.4419, 0.25, 0.7952], ["Se", "2e", 0.0755, 0.25, 0.6765], ["Se", "2e", 0.3603, 0.25, 0.3457], ["Se", "2e", 0.7824, 0.25, 0.9893]], "relaxed_in": "r²SCAN+rVV10", "starting_structure": "a calculated one from the Alexandria database"}, "ground_state": {"method": "r²SCAN+rVV10", "program": "dft", "energy_above_hull_meV_per_atom": 81, "magnetic_order": "none", "kind_of_order_is_decided_in_this_method": false}, "notes_on_the_results": {"notes": ["The plasma frequency is 1.39 eV along b, 1.30 at 6° from a and 0.66 at 6° from the normal to the ab plane, with a root mean square of 1.16. On their own k-mesh, these sums have 0.26 states per eV and atom at the Fermi level.", "The resistivity times λ is 60.0 × 10⁻¹⁶ Ω m² along b, 90.7 at 7° from a and 251 at 7° from the normal to the ab plane, with a harmonic mean of 94.7.", "In this method it has few carriers, whose number rests on a slight overlap of the bands, so these figures are only rough.", "The remaining notes are on the crystal's structure and ground state.", "Another structure of this formula, one from Alexandria in space group Pnma, lies 66 meV per atom below the crystal."]}, "run_times": {"this_property": ["r²SCAN+rVV10 single point with band energies, 5 runs (10 atoms, 168 k-points): from 10 s (bands at 230 k-points) to 21 s (bands at 630 k-points) on 16 vCPUs (Intel Xeon), summing to 76 s.", "BoltzTraP2, band interpolation and Boltzmann transport, 3 runs (10 atoms, 4 bands): from 3 s (95 irreducible k-points) to 3 s (630 irreducible k-points) on 4 vCPUs (Intel Xeon), summing to 9 s.", "Together these used 21 vCPU-minutes."]}}